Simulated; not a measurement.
{"formula": "BaTi5O11", "space_group": "P2_1/c", "property": "relaxed structure and ground state", "method": {"name": "B3LYP", "program": "dft", "in_general": "The crystal is relaxed with density functional theory in a plane-wave PAW code, using B3LYP, a hybrid functional that was fitted to molecules, with a fifth of exact exchange, with spin. DFT starts from a learned potential's guess (PET-MAD or PET-OMat) where that lies near the starting structure, and from the starting structure too where the guess goes far. A few collinear magnetic orders are tried wherever a moment survives, and the relaxation keeps the starting symmetry unless such an order lowers it. All this is at 0 K, for perfectly ordered crystals, without zero-point energy, spin–orbit coupling, a Hubbard U or long-range dispersion forces. Here r²SCAN relaxes each crystal first and searches its magnetic orders. B3LYP then relaxes it again on a coarser k-mesh, and its energy is corrected to the usual mesh by the change that r²SCAN shows between the two. In HSE06, where we tested it, that leaves an error of about 2 meV per atom in an insulator, and up to 20 in a metal. Where both functionals give a crystal no moments and a gap of over 0.15 eV, and r²SCAN shows that the coarser mesh displaces its structure, that is corrected in the same way."}, "structure": {"cell": {"a": 7.607, "b": 14.206, "c": 10.041, "beta": 130.35}, "sites": [["Ba", "4e", 0.044, 0.0813, 0.2474], ["Ti", "4e", 0.0218, 0.6586, 0.6546], ["Ti", "4e", 0.2375, 0.1788, 0.6881], ["Ti", "4e", 0.3002, 0.6597, 0.0537], ["Ti", "4e", 0.474, 0.5116, 0.7255], ["Ti", "4e", 0.4944, 0.175, 0.0697], ["O", "4e", 0.0233, 0.6055, 0.8424], ["O", "4e", 0.0085, 0.7476, 0.0078], ["O", "4e", 0.2126, 0.5718, 0.6726], ["O", "4e", 0.2357, 0.2381, 0.8694], ["O", "4e", 0.2449, 0.0871, 0.0213], ["O", "4e", 0.2722, 0.7401, 0.8783], ["O", "4e", 0.2847, 0.0837, 0.5903], ["O", "4e", 0.3041, 0.5912, 0.2315], ["O", "4e", 0.4776, 0.2402, 0.2411], ["O", "4e", 0.503, 0.0984, 0.9144], ["O", "4e", 0.5061, 0.5736, 0.1094]], "relaxed_in": "B3LYP", "starting_structure": "a measured one from the Crystallography Open Database", "before_relaxation": {"space_group": "P2_1/c", "cell": {"a": 7.52, "b": 14.02, "c": 9.933, "beta": 130.18}, "sites": [["Ba", "4e", 0.0321, 0.0826, 0.2329], ["Ti", "4e", 0.0246, 0.6621, 0.6569], ["Ti", "4e", 0.238, 0.1732, 0.6899], ["Ti", "4e", 0.2952, 0.6615, 0.0509], ["Ti", "4e", 0.4775, 0.5087, 0.7308], ["Ti", "4e", 0.4879, 0.1755, 0.0722], ["O", "4e", 0.008, 0.6048, 0.8369], ["O", "4e", 0.0165, 0.7495, 0.0032], ["O", "4e", 0.2071, 0.5734, 0.6672], ["O", "4e", 0.2311, 0.2406, 0.872], ["O", "4e", 0.2501, 0.0863, 0.0269], ["O", "4e", 0.2636, 0.7419, 0.8723], ["O", "4e", 0.2767, 0.0854, 0.5824], ["O", "4e", 0.2968, 0.5913, 0.2313], ["O", "4e", 0.4791, 0.2406, 0.2462], ["O", "4e", 0.4925, 0.0975, 0.9101], ["O", "4e", 0.4975, 0.5753, 0.1025]]}}, "values": {"volume_Å3_per_atom": 12.16, "density_g_per_cm3": 4.44, "band_gap_eV": 4.62, "least_direct_gap_eV": 4.62, "magnetic_order": "none"}, "measured": ["Measured at an unlisted temperature: a = 7.520 Å, b = 14.020 Å, c = 9.933 Å and β = 130.18° (Tillmanns, Acta Crystallographica B 25, 1444, 1969; COD 2107200). The relaxed volume is 3.4% larger. In the measured cell, the relaxed fractional coordinates put every atom within 0.12 Å of its measured place."], "notes_on_the_results": {"notes": ["Relaxed BaTi₅O₁₁: space group P2_1/c, 68 atoms in the primitive cell, 12.16 Å³ per atom, 4.44 g/cm³", "Neighbours: Ba has 12 O at 2.65 to 3.46 Å [1 more O at 3.61 Å]. Ti1, Ti2 and Ti4 have 6 O at 1.82 to 2.15 Å [TiO₆ octahedron, uneven bonds, angles 76 to 103°]. Ti3 has 6 O (5 at 1.77 to 2.02 and 1 at 2.32 Å) [TiO₆ octahedron, uneven bonds, angles 77 to 104°]. Ti5 has 6 O at 1.90 to 2.05 Å [TiO₆ octahedron, angles 81 to 98°]. O1, O4 and O6 have 3 Ti at 1.90 to 2.14 Å and 1 Ba at 2.81 to 3.14 Å. O2 has 3 Ti (1 at 1.89, 1 at 1.94 and 1 at 2.32 Å, the nearest two 133° apart) and 1 Ba at 3.36 Å. O3 has 2 Ti at 1.82 and 1.90 Å (163° apart) and 2 Ba at 2.86 and 3.31 Å. O5 and O10 have 3 Ti at 1.90 to 2.15 Å and 1 Ba at 3.19 to 3.22 Å. O7 and O11 have 2 Ti at 1.77 to 1.98 Å (105 to 106° apart) and 1 Ba at 2.65 to 2.72 Å. O8 has 3 Ti (1 at 1.95, 1 at 2.02 and 1 at 2.06 Å) and 1 Ba at 2.79 Å. O9 has 3 Ti (1 at 1.92, 1 at 1.98 and 1 at 2.03 Å). The shortest Ti–Ti distance is 2.96 Å and Ba–Ti 3.51 Å.", "Formation energy: −3.392 eV per atom, from bcc Ba (space group Im-3m), hcp Ti (space group P6_3/mmc) and O₂ molecules.", "Magnetism: no moments.", "r²SCAN had relaxed the crystal to 11.86 Å³ per atom.", "Band gap (B3LYP): 4.62 eV, direct, at the zone-boundary point k = (0.5, 0, 0). On this structure r²SCAN's gap is 3.19 eV, and direct. Here k is in the reciprocal axes of the conventional cell."]}, "run_times": {"this_calculation": ["The learned potential PET-MAD, first guess at the structure, which DFT may not use (68 atoms): 26 s on 4 vCPUs (AMD EPYC).", "r²SCAN single point, 3 runs (68 atoms): from 27 s (12 k-points, spin-polarised) to 35 s (48 k-points) on 16 vCPUs (AMD EPYC), summing to 96 s.", "r²SCAN single point (68 atoms, 4 k-points): 17 s on 4 vCPUs (AMD EPYC).", "r²SCAN relaxation (68 atoms, 12 k-points, 7 steps): 28 s on 16 vCPUs (AMD EPYC).", "B3LYP relaxation (68 atoms, 4 k-points, 8 steps): 2.5 min on 16 vCPUs (AMD EPYC).", "r²SCAN single point with band energies, 2 runs (68 atoms, 12 k-points): 20 s (bands at 5 k-points) and 44 s (bands at 28 k-points) on 16 vCPUs (AMD EPYC).", "B3LYP single point (68 atoms, 8 k-points): 32 s on 32 vCPUs (AMD EPYC).", "Together these used 1.8 vCPU-hours."]}}